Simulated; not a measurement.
{"formula": "Y3Sc3CoIn2", "space_group": "P-62m", "property": "magnetic ground state among collinear orders", "method": {"name": "r²SCAN", "program": "dft", "known_error": "On metals of V to Ni other than oxides and halides in our tests, it told rightly whether a magnet has a net moment or is an antiferromagnet in 82 of 96, made strong magnets' net moments 14% too large on average, and gave moments to 13 of 22 that have no magnetic order. Its competing phases and elements may have used any of our builds. Put on one zero, their energies agreed within 0.13 meV per atom in nine of ten, but about one magnetic run in fifty ended in another state."}, "notes": ["The moments are spins alone, and a site's is that within a sphere whose radius is about 0.4 of its atom's shortest bond.", "The polarisation is averaged over about 0.1 eV.", "Moments that are too large can reverse the polarisation's sign, as they do in iron.", "r²SCAN puts the magnetic metals Cr, Fe and Co too low in energy beside many of their compounds, so one that has been made can seem unstable, most of all where that element is among its competing phases.", "In our tests r²SCAN made most magnetic metals' net moments too large, a few by over half. A weak moment can be several times too large, and even a large one may not be real."], "caution": "Some of these results are doubtful; see the notes after them.", "values": {"magnetic_order": "ferromagnetic", "kind_of_order_is_decided_in_this_method": true, "net_moment_μB_per_formula_unit": 2.15, "magnetisation_T": 0.11, "site_moments_μB": {"Y": 0.17, "Sc": 0.05, "Co": 0.69, "In": -0.06}, "spin_polarisation_at_fermi_level_percent": 55, "list_of_orders": [{"order": "parallel spins", "energy_meV_per_magnetic_atom": 0}, {"order": "spins opposed in none of the Co–Co pairs at 3.71 Å and 1/3 at 8.36 Å (0.9 μB on Co)", "energy_meV_per_magnetic_atom": 57}, {"order": "spins opposed in none of the Co–Co pairs at 3.71 Å and 2/3 at 8.36 Å (1.0 μB on Co)", "energy_meV_per_magnetic_atom": 93}, {"order": "spins opposed in half of the Co–Co pairs at 3.71 Å and 2/3 at 8.36 Å", "energy_meV_per_magnetic_atom": 96}, {"order": "spins opposed in all of the Co–Co pairs at 3.71 Å and 2/3 at 8.36 Å", "energy_meV_per_magnetic_atom": 183}]}, "structure": {"cell": {"a": 8.333, "c": 3.735}, "sites": [["Y", "3f", 0.3936, 0, 0], ["Sc", "3g", 0.7728, 0, 0.5], ["Co", "1a", 0, 0, 0], ["In", "2d", "1/3", "2/3", 0.5]], "relaxed_in": "r²SCAN", "starting_structure": "a calculated one from the Alexandria database"}, "ground_state": {"method": "r²SCAN", "program": "dft", "energy_above_hull_meV_per_atom": 32}, "notes_on_the_results": {"notes": ["By their coarse meshes of k-points, the list's energies can be several meV off.", "This is the lowest state found from eight collinear starts. The list's distances and energies, per Co, are from rougher runs with fewer k-points, on the structure relaxed from parallel spins. With the two compared states relaxed and with the full k-points, the best other state of short period (spins opposed in none of the pairs at 3.71 Å and 2/3 at 8.36 Å) lies 76 meV per Co higher. An order that turns over less often, as with two layers up and two down, or unevenly, as with one spin in four, lies closer to parallel spins, at +37 meV per Co with the full k-points, but isn't counted as the best other state. The list leaves out further states, from +96 up."]}}